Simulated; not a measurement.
{"formula": "Ti2CrPt", "space_group": "P4/mmm", "property": "magnetic moments under pressure", "method": {"name": "r²SCAN, from cells of slightly less and more volume with the shape and atoms relaxed, at 0 K", "program": "dft", "known_error": "In our tests of r²SCAN on three strongly magnetic metals, the net moment's fall with pressure was within 12% of the measured one in two of them, but three times too small in YFe₂, and in 29 crystals whose d ln m/d ln V was 1 or more, another meta-GGA found no magnetic order in half, and typically differed by a factor of two in the rest."}, "notes": ["The values leave out spin–orbit coupling.", "The remaining notes are on the crystal's structure and ground state.", "r²SCAN puts the magnetic metals Cr, Fe and Co too low in energy beside many of their compounds, so one that has been made can seem unstable, most of all where that element is among its competing phases.", "r²SCAN can give a metal moments that are too large, or that the real one lacks, and can choose the wrong order."], "values": {"log_moment_slope_with_log_volume": 5.38, "hydrostatic_bulk_modulus_GPa": 170}, "structure": {"cell": {"a": 3.102, "c": 6.115}, "sites": [["Ti", "2g", 0, 0, 0.2355], ["Cr", "1c", 0.5, 0.5, 0], ["Pt", "1d", 0.5, 0.5, 0.5]], "relaxed_in": "r²SCAN", "starting_structure": "a calculated one from the Alexandria database"}, "ground_state": {"method": "r²SCAN", "program": "dft", "energy_above_hull_meV_per_atom": 71, "magnetic_order": "ferromagnetic"}, "notes_on_the_results": {"notes": ["With 2% less and more volume (steps of 0.02 in ln V), and the shape and atoms relaxed, in the same magnetic order, the pressure changes by +3.57 and −3.21 GPa, which is a bulk modulus of 170 GPa. Each 1% of volume changes a by 0.36% and c by 0.28%.", "The integral of the spin density's size, which is 0.55 μB per atom, changes by −10.39% when squeezed and by +11.14% when stretched, so d ln m/d ln V is 5.38. The net moment changes by −0.017 and +0.015 μB per formula unit."]}, "run_times": {"this_property": ["r²SCAN relaxation in a fixed cell, 5 runs (4 atoms, 3,584 k-points, spin-polarised): from 8 s (2 steps) to 20 s (3 steps) on 16 vCPUs (AMD EPYC), summing to 75 s."]}}